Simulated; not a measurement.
{"series": "Permittivity and gap: perovskite BaTiO₃ with 1 Zn for Ti and 2 M for Ti in 8 formula units, in the lowest arrangement found, stress-free", "what_changes": "M", "about": "These values are gathered from the members' own records, and the series may have further members that aren't given here. A pair of members is compared in the methods that have both. The methods disagree on it if two put it in opposite orders, each by more than any stated margin, and it's otherwise too close to tell if one is within that margin. Signs are counted likewise. A percentage is null where the mean size is within the margin. Agreement between methods doesn't show that they're right.", "quantities": [{"quantity": "1000 over the mean static permittivity", "methods_and_checks": ["DFT in VASP at 0 K, in small ordered cells, from structures that the learned potential PET-MAD proposed. Each functional has its own relaxations. A ferroelectric cell's permittivity is that of one frozen domain. So a dopant or strain that makes it more polar can lower it here, and yet raise it at room temperature, by bringing the Curie point nearer. No such permittivity has a check against measurements. Of the checks against measurements that bear on such cells, r²SCAN+rVV10 passed 2 and missed 3, as the members' records say. It missed the check of changes with doping and alloying. A doped cell is one arrangement in one shape of cell, either of which can decide the sign of a change."], "members": [{"member": "Nb", "note": "As the cell repeats, its added Zn and Nb atoms form endless sheets of sites under 4 Å apart. By formal charges, its ions' shifts give a polarisation in µC/cm² of 17.6 in r²SCAN+rVV10, 17.3 in PBEsol and 12.7 in the LDA. Its own record lists a doubt.", "r²SCAN+rVV10": 14.6, "PBEsol": 13.6, "LDA": 11.1}, {"member": "Ta", "note": "As the cell repeats, its added Zn and Ta atoms form endless sheets of sites under 4 Å apart. By formal charges, its ions' shifts give a polarisation in µC/cm² of 15.3 in r²SCAN+rVV10, 15.2 in PBEsol and 11.5 in the LDA. Its own record lists a doubt.", "r²SCAN+rVV10": 16.0, "PBEsol": 14.6, "LDA": 13.6}], "agreement": {"margin": 0.4, "all methods": {"on_each_member's_sign": {"agree": 2, "disagree": 0}, "on_each_pair's_order": {"agree": 1, "disagree": 0}}, "PBEsol against r²SCAN+rVV10": {"on_each_member's_sign": {"agree": 2, "disagree": 0}, "on_each_pair's_order": {"agree": 1, "disagree": 0}, "mean_difference": -1.2, "mean_absolute_difference_as_percent_of_the_mean_size": 7.8, "mean_absolute_difference_in_changes_between_members_as_percent_of_their_mean_size": 28.6}, "LDA against r²SCAN+rVV10": {"on_each_member's_sign": {"agree": 2, "disagree": 0}, "on_each_pair's_order": {"agree": 1, "disagree": 0}, "mean_difference": -2.95, "mean_absolute_difference_as_percent_of_the_mean_size": 19.3, "mean_absolute_difference_in_changes_between_members_as_percent_of_their_mean_size": 78.6}}}, {"quantity": "the permittivity between fields of ±1 MV/cm along the most polarisable axis", "methods_and_checks": ["DFT in VASP at 0 K, in small ordered cells, from structures that the learned potential PET-MAD proposed. Each functional has its own relaxations. Of the checks against measurements that bear on such cells, r²SCAN+rVV10 passed none and missed 1, as the members' records say. A doped cell is one arrangement in one shape of cell, either of which can decide the sign of a change."], "members": [{"member": "Nb", "note": "As the cell repeats, its added Zn and Nb atoms form endless sheets of sites under 4 Å apart. Its own record lists a doubt.", "r²SCAN+rVV10": 103.0, "PBEsol": 104.0, "LDA": 87.2}, {"member": "Ta", "note": "As the cell repeats, its added Zn and Ta atoms form endless sheets of sites under 4 Å apart. Its own record lists a doubt.", "r²SCAN+rVV10": 67.9, "PBEsol": 72.2, "LDA": 63.9}], "agreement": {"margin": 2.6, "all methods": {"on_each_member's_sign": {"agree": 2, "disagree": 0}, "on_each_pair's_order": {"agree": 1, "disagree": 0}}, "PBEsol against r²SCAN+rVV10": {"on_each_member's_sign": {"agree": 2, "disagree": 0}, "on_each_pair's_order": {"agree": 1, "disagree": 0}, "mean_difference": 2.65, "mean_absolute_difference_as_percent_of_the_mean_size": 3.1, "mean_absolute_difference_in_changes_between_members_as_percent_of_their_mean_size": 9.4}, "LDA against r²SCAN+rVV10": {"on_each_member's_sign": {"agree": 2, "disagree": 0}, "on_each_pair's_order": {"agree": 1, "disagree": 0}, "mean_difference": -9.9, "mean_absolute_difference_as_percent_of_the_mean_size": 11.6, "mean_absolute_difference_in_changes_between_members_as_percent_of_their_mean_size": 33.6}}}, {"quantity": "the gap, in eV", "methods_and_checks": ["DFT in VASP at 0 K, in small ordered cells, from structures that the learned potential PET-MAD proposed. Each functional has its own relaxations, but for the hybrids and any G₀W₀, which are on the r²SCAN+rVV10 structures. Of the checks against measurements that bear on such cells, HSE06 passed 1 and missed none, as the members' records say. A doped cell is one arrangement in one shape of cell, either of which can decide the sign of a change."], "members": [{"member": "Nb", "note": "As the cell repeats, its added Zn and Nb atoms form endless sheets of sites under 4 Å apart. Its own record lists a doubt.", "r²SCAN+rVV10": 2.22, "PBEsol": 1.8, "LDA": 1.51, "HSE06": 3.42, "dielectric-dependent hybrid": 3.5}, {"member": "Ta", "note": "As the cell repeats, its added Zn and Ta atoms form endless sheets of sites under 4 Å apart. Its own record lists a doubt.", "r²SCAN+rVV10": 2.25, "PBEsol": 1.84, "LDA": 1.57, "HSE06": 3.48, "dielectric-dependent hybrid": 3.57}], "agreement": {"margin": 0.02, "all methods": {"on_each_member's_sign": {"agree": 2, "disagree": 0}, "on_each_pair's_order": {"agree": 1, "disagree": 0}}, "PBEsol against r²SCAN+rVV10": {"on_each_member's_sign": {"agree": 2, "disagree": 0}, "on_each_pair's_order": {"agree": 1, "disagree": 0}, "mean_difference": -0.415, "mean_absolute_difference_as_percent_of_the_mean_size": 18.6, "mean_absolute_difference_in_changes_between_members_as_percent_of_their_mean_size": 33.3}, "LDA against r²SCAN+rVV10": {"on_each_member's_sign": {"agree": 2, "disagree": 0}, "on_each_pair's_order": {"agree": 1, "disagree": 0}, "mean_difference": -0.695, "mean_absolute_difference_as_percent_of_the_mean_size": 31.1, "mean_absolute_difference_in_changes_between_members_as_percent_of_their_mean_size": 100.0}, "HSE06 against r²SCAN+rVV10": {"on_each_member's_sign": {"agree": 2, "disagree": 0}, "on_each_pair's_order": {"agree": 1, "disagree": 0}, "mean_difference": 1.21, "mean_absolute_difference_as_percent_of_the_mean_size": 54.4, "mean_absolute_difference_in_changes_between_members_as_percent_of_their_mean_size": 100.0}, "dielectric-dependent hybrid against r²SCAN+rVV10": {"on_each_member's_sign": {"agree": 2, "disagree": 0}, "on_each_pair's_order": {"agree": 1, "disagree": 0}, "mean_difference": 1.3, "mean_absolute_difference_as_percent_of_the_mean_size": 58.2, "mean_absolute_difference_in_changes_between_members_as_percent_of_their_mean_size": 133.3}}}]}